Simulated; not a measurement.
{"formula": "Sr3Cr2O8", "space_group": "P1", "property": "infrared spectrum", "method": {"name": "r²SCAN+U (U = 1 eV on Cr), from the harmonic vibrations at Γ and the Born charges, with those charges from Berry phases, and with the electronic permittivity in HSE06", "program": "dft", "known_error": "In our tests of r²SCAN on 200 measured infrared and Raman lines of 41 crystals, half of the frequencies were within 1.6% and nine in ten within 7%, soft ones worst, but no intensity was compared with a measurement; none of those tests was on a magnet."}, "notes": ["In our tests HSE06's electronic permittivity was 5% below the measured one in MnO, and 7 to 25% below PBEsol+U's in four oxides.", "By symmetry, the optical modes are 36A, seen in both Raman and infrared spectra.", "Only a few kinds of bond are examined in naming a mode's motion, so it may also stretch others.", "The lines are at their harmonic, transverse frequencies. Stability away from Γ wasn't calculated. Intensities are areas, averaged over directions and for a mole of the formula as it's written. A relative one has the largest as 100. Only the main shares of the kinetic energy are given.", "The remaining notes are on the crystal's structure and ground state.", "r²SCAN+U can choose the wrong magnetic order, or give one to a crystal that really has none."], "caution": "Some of these results are doubtful; see the notes after them.", "values": {"infrared_active_lines": 36, "strongest_line_cm-1": 874, "its_intensity_km_per_mol": 1541, "total_intensity_km_per_mol": 9222, "highest_polar_longitudinal_frequency_cm-1": 965, "lines": [{"frequency_cm-1": 34, "symmetry": "A", "relative_intensity": 2, "raman_active": true, "kinetic_energy": "O 86%", "motion": "turns CrO₄ groups"}, {"frequency_cm-1": 42, "symmetry": "A", "relative_intensity": 9, "raman_active": true, "kinetic_energy": "O 58%, Sr 41%"}, {"frequency_cm-1": 82, "symmetry": "A", "relative_intensity": 0, "raman_active": true, "kinetic_energy": "Sr 75%, O 25%"}, {"frequency_cm-1": 98, "symmetry": "A", "relative_intensity": 9, "raman_active": true, "kinetic_energy": "O 74%, Sr 24%", "motion": "turns CrO₄ groups"}, {"frequency_cm-1": 99, "symmetry": "A", "relative_intensity": 26, "raman_active": true, "kinetic_energy": "Sr 59%, O 33%"}, {"frequency_cm-1": 107, "symmetry": "A", "relative_intensity": 26, "raman_active": true, "kinetic_energy": "O 55%, Sr 36%"}, {"frequency_cm-1": 122, "symmetry": "A", "relative_intensity": 1, "raman_active": true, "kinetic_energy": "Sr 79%"}, {"frequency_cm-1": 123, "symmetry": "A", "relative_intensity": 2, "raman_active": true, "kinetic_energy": "Sr 74%, O 19%"}, {"frequency_cm-1": 133, "symmetry": "A", "relative_intensity": 0, "raman_active": true, "kinetic_energy": "Sr 72%, Cr 16%"}, {"frequency_cm-1": 136, "symmetry": "A", "relative_intensity": 0, "raman_active": true, "kinetic_energy": "O 38%, Cr 35%, Sr 27%", "motion": "shifts CrO₄ groups"}, {"frequency_cm-1": 140, "symmetry": "A", "relative_intensity": 1, "raman_active": true, "kinetic_energy": "O 41%, Cr 35%, Sr 24%", "motion": "shifts CrO₄ groups"}, {"frequency_cm-1": 158, "symmetry": "A", "relative_intensity": 6, "raman_active": true, "kinetic_energy": "O 66%, Sr 25%"}, {"frequency_cm-1": 161, "symmetry": "A", "relative_intensity": 2, "raman_active": true, "kinetic_energy": "O 87%", "motion": "turns CrO₄ groups"}, {"frequency_cm-1": 165, "symmetry": "A", "relative_intensity": 2, "raman_active": true, "kinetic_energy": "Sr 71%, O 25%"}, {"frequency_cm-1": 189, "symmetry": "A", "relative_intensity": 18, "raman_active": true, "kinetic_energy": "O 57%, Sr 35%"}, {"frequency_cm-1": 192, "symmetry": "A", "relative_intensity": 5, "raman_active": true, "kinetic_energy": "O 80%", "motion": "turns CrO₄ groups"}, {"frequency_cm-1": 212, "symmetry": "A", "relative_intensity": 21, "raman_active": true, "kinetic_energy": "O 53%, Sr 33%"}, {"frequency_cm-1": 217, "symmetry": "A", "relative_intensity": 0, "raman_active": true, "kinetic_energy": "Cr 38%, O 38%, Sr 24%", "motion": "shifts CrO₄ groups"}, {"frequency_cm-1": 265, "symmetry": "A", "relative_intensity": 4, "raman_active": true, "kinetic_energy": "O 92%", "motion": "bends CrO₄ groups"}, {"frequency_cm-1": 279, "symmetry": "A", "relative_intensity": 0, "raman_active": true, "kinetic_energy": "O 97%", "motion": "bends CrO₄ groups"}, {"frequency_cm-1": 318, "symmetry": "A", "relative_intensity": 12, "raman_active": true, "kinetic_energy": "O 75%, Cr 23%", "motion": "bends CrO₄ groups"}, {"frequency_cm-1": 328, "symmetry": "A", "relative_intensity": 10, "raman_active": true, "kinetic_energy": "O 69%, Cr 30%", "motion": "bends CrO₄ groups"}, {"frequency_cm-1": 332, "symmetry": "A", "relative_intensity": 18, "raman_active": true, "kinetic_energy": "O 72%, Cr 27%", "motion": "bends CrO₄ groups"}, {"frequency_cm-1": 352, "symmetry": "A", "relative_intensity": 0, "raman_active": true, "kinetic_energy": "O 92%", "motion": "bends CrO₄ groups"}, {"frequency_cm-1": 369, "symmetry": "A", "relative_intensity": 0, "raman_active": true, "kinetic_energy": "O 94%", "motion": "bends CrO₄ groups"}, {"frequency_cm-1": 371, "symmetry": "A", "relative_intensity": 0, "raman_active": true, "kinetic_energy": "O 80%, Cr 19%", "motion": "bends CrO₄ groups"}, {"frequency_cm-1": 408, "symmetry": "A", "relative_intensity": 1, "raman_active": true, "kinetic_energy": "O 80%, Cr 20%", "motion": "bends CrO₄ groups"}, {"frequency_cm-1": 435, "symmetry": "A", "relative_intensity": 0, "raman_active": true, "kinetic_energy": "O 89%", "motion": "bends CrO₄ groups"}, {"frequency_cm-1": 745, "symmetry": "A", "relative_intensity": 73, "raman_active": true, "kinetic_energy": "O 74%, Cr 26%", "motion": "stretches Cr–O antisymmetrically"}, {"frequency_cm-1": 749, "symmetry": "A", "relative_intensity": 59, "raman_active": true, "kinetic_energy": "O 72%, Cr 28%", "motion": "stretches Cr–O antisymmetrically"}, {"frequency_cm-1": 790, "symmetry": "A", "relative_intensity": 96, "raman_active": true, "kinetic_energy": "O 72%, Cr 28%", "motion": "stretches Cr–O antisymmetrically"}, {"frequency_cm-1": 793, "symmetry": "A", "relative_intensity": 54, "raman_active": true, "kinetic_energy": "O 70%, Cr 30%", "motion": "stretches Cr–O antisymmetrically"}, {"frequency_cm-1": 823, "symmetry": "A", "relative_intensity": 3, "raman_active": true, "kinetic_energy": "O 95%", "motion": "stretches Cr–O"}, {"frequency_cm-1": 863, "symmetry": "A", "relative_intensity": 7, "raman_active": true, "kinetic_energy": "O 89%", "motion": "stretches Cr–O"}, {"frequency_cm-1": 868, "symmetry": "A", "relative_intensity": 29, "raman_active": true, "kinetic_energy": "O 77%, Cr 23%", "motion": "stretches Cr–O"}, {"frequency_cm-1": 874, "symmetry": "A", "relative_intensity": 100, "raman_active": true, "kinetic_energy": "O 71%, Cr 29%", "motion": "stretches Cr–O antisymmetrically"}]}, "structure": {"cell": {"a": 5.562, "b": 5.563, "c": 7.449, "alpha": 67.98, "beta": 68.14, "gamma": 59.99}, "sites": [["Sr", "1a", 0, 0, 0], ["Sr", "1a", 0.168, 0.2017, 0.3907], ["Sr", "1a", 0.7625, 0.7949, 0.6095], ["Cr", "1a", 0.3717, 0.4036, 0.7832], ["Cr", "1a", 0.5597, 0.5928, 0.217], ["O", "1a", 0.2244, 0.7652, 0.6968], ["O", "1a", 0.2008, 0.715, 0.3129], ["O", "1a", 0.2476, 0.3165, 0.0303], ["O", "1a", 0.2572, 0.2562, 0.6866], ["O", "1a", 0.5976, 0.6768, 0.9698], ["O", "1a", 0.693, 0.7402, 0.2971], ["O", "1a", 0.7315, 0.2824, 0.7018], ["O", "1a", 0.712, 0.2322, 0.3054]], "relaxed_in": "r²SCAN+U (U = 1 eV on Cr)", "starting_structure": "a calculated one from the Alexandria database"}, "ground_state": {"method": "r²SCAN+U", "program": "dft", "energy_above_hull_meV_per_atom": 0, "magnetic_order": "ferromagnetic"}, "notes_on_the_results": {"notes": ["The second strongest line, at 790 cm⁻¹, is 96% as strong as the strongest, so a small error could make them change places.", "The Born charges, as means over directions and each element's atoms, are 2.79 for Sr, 3.56 for Cr and −1.94 for O. A line's dipole needn't follow from the mean Born charges, since their principal values run from 2.75 to 4.15 for Cr and from −3.84 to −0.98 for O.", "The polar mode at 42 cm⁻¹ is so soft that a small error in the forces would move it far.", "The remaining notes are on the crystal's structure and ground state.", "In our tests on oxides of tetravalent or pentavalent Cr, so narrow a gap in r²SCAN with a U was typically a quarter of HSE06's. So it may be several times too narrow, though the only one that we could set against measurement was too wide."]}, "run_times": {"this_property": ["r²SCAN+U finite-difference Γ-point phonons with their ground state, 2 runs (13 atoms, spin-polarised): 45 min (245 k-points) and 3.1 h (936 k-points) on 16 vCPUs (Intel Xeon).", "r²SCAN+U single point with Berry-phase polarisation, 79 runs (13 atoms, 245 k-points, spin-polarised): 28 s to 1.9 min each on 16 vCPUs, summing to 74 min.", "HSE06 single point (13 atoms, 48 k-points, spin-polarised): 5.5 min on 16 vCPUs (Intel Xeon).", "HSE06 DFPT permittivity and Born charges with their ground state (13 atoms, 48 k-points, further k-points of its own for the field's response, spin-polarised): 10 min on 32 vCPUs (Intel Xeon).", "Together these used 88 vCPU-hours."]}}